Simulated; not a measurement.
{"formula": "HgZnS2", "space_group": "Cm", "property": "large polarons", "method": {"name": "r²SCAN, by Fröhlich's model and Feynman's solution of it, from the band masses, the Born charges and the vibrations at Γ", "program": "dft", "known_error": "In our tests on six simple semiconductors and halides, the electrons' coupling lay within 20% of the value that follows from measurements in five (listed by Devreese, arXiv:cond-mat/0004497) and was half of it in CuCl (whose measured phonon we took from memory), and holes, edges of d or f bands and compounds of Pb, Bi or Po weren't tested."}, "notes": ["Spin–orbit coupling is left out. Where an edge is made of the levels of Hg, other than s levels, it can change that carrier's mass severalfold, and the other values change with the mass.", "Masses are in electron masses, at the polar phonons' energy from each band edge, and α is the Fröhlich coupling. The model leaves out short-range forces, which can trap a carrier whatever its α."], "caution": "Some of these results are doubtful; see the notes after them.", "structure": {"cell": {"a": 13.21, "b": 3.96, "c": 6.98, "beta": 99.4}, "sites": [["Hg", "2a", 0, 0, 0], ["Hg", "2a", 0.2428, 0, 0.7271], ["Zn", "2a", 0.4916, 0, 0.4785], ["Zn", "2a", 0.7483, 0, 0.2392], ["S", "2a", 0.1968, 0, 0.0686], ["S", "2a", 0.4386, 0, 0.7799], ["S", "2a", 0.6703, 0, 0.5165], ["S", "2a", 0.9279, 0, 0.317]], "relaxed_in": "r²SCAN", "starting_structure": "a calculated one from the Alexandria database"}, "values": {"electron_frohlich_coupling": 0.579, "electron_polaron_binding_meV": 15, "electron_polaron_mass_m_e": 0.13, "hole_frohlich_coupling": 1.22, "hole_polaron_binding_meV": 33, "hole_polaron_mass_m_e": 0.6, "mean_longitudinal_polar_phonon_meV": 26}, "ground_state": {"method": "r²SCAN", "program": "dft", "energy_above_hull_meV_per_atom": 29, "magnetic_order": "none"}, "notes_on_the_results": {"notes": ["ε∞ is 7.09 and ε₀ is 14.4, and 1/ε∞ − 1/ε₀, as a mean over directions, is 0.0713. The longitudinal polar modes that screen most lie between 7 and 39 meV. One mean stands for them only roughly.", "Electrons, at Γ: the conductivity mass is 0.12, and α uses ⟨√m⟩² = 0.11. Summed over the polar modes, α is 0.58, and with a mean phonon of 26 meV the length √(ħ/2mω) is 35.8 Å. The polaron is bound by 15.2 meV, and its mass is 0.13.", "Holes, at Γ: the conductivity mass is 0.42, and α uses ⟨√m⟩² = 0.53. Summed over the polar modes, α is 1.22, and with a mean phonon of 27 meV the length √(ħ/2mω) is 16.4 Å. The polaron is bound by 32.9 meV, and its mass is 0.60. With the band's anisotropy, the coupling adds to the polaron's mass, to first order, as α = 1.94 would in a round band. By direction and band, the masses run from about 0.10 to 3.5 or more, so one mass stands for them only roughly.", "Each band within 0.12 eV of an edge is calculated out to 0.4 Å⁻¹ from it, and interpolated smoothly between the calculated directions. The conductivity mass is from the carriers' mean squared speed in those bands, by Boltzmann's weights. Their kT is set to two fifths of the phonons' energy, so that a parabolic band's current would be carried at that energy.", "For the coupling and the range of masses, a band is taken as a parabola in each direction, which understates α and the polaron's mass where it flattens further out. Where it doesn't reach the phonons' energy, the parabola is fitted where it comes nearest to that, and is rough. In the coupling, a split-off band counts by its Boltzmann factor at 300 K, or is left out if it's over 0.04 eV away and flat in some direction. A polaron's mass is the conductivity mass times the factor that Feynman's whole solution gives for the ellipsoid that best fits its band.", "With so narrow a calculated gap, ε∞ and a light band's mass can be far off, and the polarons' values with them.", "The remaining notes are on the crystal's structure and ground state.", "Without spin–orbit coupling, a narrow gap in r²SCAN of a compound of Sb, Te, Hg or Tl can be too wide as well as too narrow."]}, "run_times": {"this_property": ["r²SCAN DFPT Γ-point phonons, permittivity and Born charges with their ground state (8 atoms, 128 k-points, further k-points of its own for the field's response): 67 s on 16 vCPUs (AMD EPYC).", "r²SCAN single point with band energies (8 atoms, 128 k-points, bands at 105 k-points): 31 s on 4 vCPUs (AMD EPYC).", "Together these used 20 vCPU-minutes."]}}